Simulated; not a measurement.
{"formula": "FeHP2O7", "space_group": "P2_1/c", "property": "band gap and magnetic moments under pressure", "method": {"name": "r²SCAN+U (U = 2.5 eV on Fe), from cells of slightly less and more volume with the shape and atoms relaxed, at 0 K", "program": "dft", "known_error": "In our tests of r²SCAN on nine mostly stiff crystals without moments, the gap's dE/d ln V was on average 1.0 eV from the measured one and its dE/dP 7 meV per GPa, though a soft crystal's error per GPa can be many times that, and those tests say nothing of a magnet's slopes."}, "notes": ["The remaining notes are on the crystal's structure and ground state.", "In our tests on oxides, the gap in r²SCAN with a U missed measured ones by 0.5 eV on average, and was about as often too wide as too narrow.", "r²SCAN+U can choose the wrong magnetic order, or give one to a crystal that really has none."], "caution": "Some of these results are doubtful; see the notes after them.", "structure": {"cell": {"a": 4.884, "b": 12.829, "c": 8.774, "beta": 114.86}, "sites": [["Fe", "4e", 0.09, 0.1248, 0.4934], ["H", "4e", 0.4391, 0.1744, 0.0996], ["P", "4e", 0.2202, 0.6718, 0.7495], ["P", "4e", 0.4045, 0.0415, 0.2482], ["O", "4e", 0.0279, 0.1469, 0.6974], ["O", "4e", 0.1395, 0.7471, 0.1131], ["O", "4e", 0.1807, 0.0927, 0.2998], ["O", "4e", 0.2861, 0.5226, 0.1029], ["O", "4e", 0.2849, 0.5687, 0.6663], ["O", "4e", 0.4355, 0.0968, 0.1007], ["O", "4e", 0.4813, 0.1992, 0.6023]], "relaxed_in": "r²SCAN+U (U = 2.5 eV on Fe)", "starting_structure": "a calculated one from the Materials Project"}, "values": {"gap_slope_with_pressure_meV_per_GPa": 8.5, "gap_slope_with_log_volume_eV": -0.25, "least_direct_gap_slope_with_log_volume_eV": -0.49, "log_moment_slope_with_log_volume": 0.01, "hydrostatic_bulk_modulus_GPa": 29.6}, "ground_state": {"method": "r²SCAN+U", "program": "dft", "energy_above_hull_meV_per_atom": 0, "band_gap_eV": 2.82, "magnetic_order": "antiferromagnetic"}, "notes_on_the_results": {"notes": ["With 2% less and more volume (steps of 0.02 in ln V), and the shape and atoms relaxed, in the same magnetic order, the pressure changes by +0.66 and −0.53 GPa, which is a bulk modulus of 29.6 GPa. Each 1% of volume changes a by 0.28%, b by 0.11% and c by 0.58%, and the angles too.", "The r²SCAN+U gap changes by +6 meV when squeezed and by −4 meV when stretched, so dE/d ln V is −0.25 eV and dE/dP is 8.5 meV per GPa.", "The least direct gap changes by +11 meV when squeezed and by −9 meV when stretched, so its dE/d ln V is −0.49 eV and its dE/dP is 16.6 meV per GPa.", "The integral of the spin density's size, which is 0.45 μB per atom, changes by −0.01% when squeezed and by +0.01% when stretched, so d ln m/d ln V is 0.01.", "A slope of under 1 eV in the volume is within the method's error, so even its sign is unsure."]}, "run_times": {"this_property": ["r²SCAN+U relaxation in a fixed cell, 7 runs (44 atoms, 105 k-points, spin-polarised): from 3.0 min (5 steps) to 5.2 min (8 steps) on 16 vCPUs (AMD EPYC), summing to 29 min.", "r²SCAN+U single point with band energies, 3 runs (44 atoms, 105 k-points, bands at 31 k-points, spin-polarised): 75 s to 2.1 min each on 16 vCPUs (AMD EPYC), summing to 4.9 min.", "Together these used 9.1 vCPU-hours."]}}